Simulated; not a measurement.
{"formula": "Ba2AuZn2", "space_group": "C2/m", "property": "Bader charges", "method": {"name": "r²SCAN, with Bader's analysis of the density", "program": "our DFT code", "known_error": "In our tests on over 100 crystals, our DFT code's and VASP's mean charges of an element differed by 0.01 e in the median, and by about 0.3 e at most, in perchlorates, where our DFT code's match a calculation with all the electrons."}, "notes": ["Sites are numbered by element in the order of the structure's list, and are given only where an element's atoms differ by 0.05 e or more.", "A Bader charge is not an oxidation state: in a salt it's usually smaller, and in an alloy it also counts how the atoms share the space.", "Our own script averages the atoms' charges, and gives any maximum of the density on a bond between two like atoms of a non-metal or metalloid to those atoms.", "Electrons between the atoms, as in an electride, count as an atom's unless the density has a maximum there.", "The values leave out spin–orbit coupling."], "structure": {"cell": {"a": 12.067, "b": 4.588, "c": 12.373, "beta": 115.4}, "sites": [["Ba", "4i", 0.0946, 0, 0.3893], ["Ba", "4i", 0.2973, 0, 0.8587], ["Au", "4i", 0.4291, 0, 0.18], ["Zn", "4i", 0.0389, 0, 0.9157], ["Zn", "4i", 0.3911, 0, 0.384]], "relaxed_in": "r²SCAN", "starting_structure": "a calculated one from the Alexandria database"}, "values": {"mean_charges_e": {"Ba": 1.15, "Au": -1.23, "Zn": -0.53}, "charges_of_unlike_sites_e": {"Ba1": 1.08, "Ba2": 1.22, "Zn1": -0.28, "Zn2": -0.79}, "mean_basin_volumes_Å3": {"Ba": 31.3, "Au": 33.8, "Zn": 29.1}}, "ground_state": {"method": "r²SCAN", "program": "our DFT code", "energy_above_hull_meV_per_atom": 39, "magnetic_order": "none"}, "run_times": {"this_property": ["Our DFT code, r²SCAN single point with Bader charges (10 atoms, 384 k-points): 23 s on 16 vCPUs (AMD EPYC)."]}}